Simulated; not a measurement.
{"formula": "Eu2SnO4", "space_group": "Pbam", "property": "Mössbauer parameters", "of": {"nucleus": "151Eu"}, "method": {"name": "r²SCAN", "program": "dft", "known_error": "In our tests its isomer shifts missed 26 measured ones by 1.3 mm/s on average, of a range of 14."}, "notes": ["The parameters are for atoms at rest. Velocities are for the γ ray of 21.54 keV. The coupling is eQVzz, for the ground level's tabulated quadrupole moment Q of +903 mb (Stone, IAEA, INDC(NDS)-0833, 2021).", "The isomer shift is against EuF₃, from the density at the nucleus by a straight line that is fitted to the measured shifts of 26 sites. It spreads the shifts of Eu(II) about half as widely again as they are measured. For Eu(III) it has held only in oxides and a fluoride. Beside Cl and Br, r²SCAN left that ion partly divalent, and its shift 4 mm/s too low. We haven't compared this nucleus's calculated couplings with measured ones.", "Spin–orbit coupling is left out, which can move the gradients at and beside Eu and Sn. In our tests it moved some heavy elements' by next to nothing, and Bi's in Bi₂Se₃ by over half.", "The gradients are those of the magnetic state, whose order, uneven filling of the orbitals or slight distortion can give a site a gradient or an asymmetry that the structure's symmetry forbids.", "In a metal, Eu that is really trivalent or of intermediate valence can come out too nearly divalent, with a shift that is several mm/s too low.", "The remaining notes are on the crystal's structure and ground state.", "r²SCAN puts Eu's filled 4f levels too high, which narrows the gap of a compound of divalent Eu or closes it, and its volume can be 5% too small.", "Without a U, r²SCAN can turn an insulating oxide or halide with moments into a metal.", "r²SCAN can choose the wrong magnetic order in a metal."], "caution": "The crystal's structure or ground state is in some doubt; see the notes after the results.", "values": {"sites": {"Eu": {"isomer_shift_mm_per_s": -9.6, "quadrupole_coupling_mm_per_s": -21.95, "Vzz_1e21_V_per_m2": -17.5, "asymmetry": 0.04, "Vzz_axis": "at 51° to its shortest bond (to O)"}}}, "structure": {"cell": {"a": 6.042, "b": 9.982, "c": 3.375}, "sites": [["Eu", "4g", 0.0671, 0.3232, 0], ["Sn", "2b", 0, 0, 0.5], ["O", "4g", 0.2132, 0.05, 0], ["O", "4h", 0.1314, 0.8106, 0.5]], "relaxed_in": "r²SCAN", "starting_structure": "a calculated one from the Open Quantum Materials Database"}, "ground_state": {"method": "r²SCAN", "program": "dft", "energy_above_hull_meV_per_atom": 122, "magnetic_order": "ferromagnetic"}, "notes_on_the_results": {"notes": ["No hyperfine field is given, since in our tests at Eu and Gd its contact part was 3 to 8 times the whole measured field.", "The remaining notes are on the crystal's structure and ground state.", "Learned potentials relaxed some other structures of this formula and put them higher, and DFT didn't calculate them, so one may still be lower.", "Going by its formulas, the lowest mixture of competing phases holds more trivalent Eu than the crystal does. r²SCAN binds that ion too weakly, and so puts the crystal too low against that mixture.", "Spin–orbit coupling takes the ground state's density of states at the Fermi level from 0.53 to 0.01 per eV per atom. So large a change may come from a sharp peak, and is then unreliable."]}, "run_times": {"this_property": ["r²SCAN single point with electric field gradients, 2 runs (14 atoms, spin-polarised): 42 s (448 k-points) and 67 s (960 k-points) on 16 vCPUs (AMD EPYC)."]}}